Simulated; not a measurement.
{"formula": "Sr3Ca4Sn4", "space_group": "Immm", "property": "Mössbauer parameters", "of": {"nucleus": "119Sn"}, "method": {"name": "r²SCAN", "program": "dft", "known_error": "In our tests its isomer shifts missed 27 measured ones by 0.12 mm/s on average, and its splittings were typically a quarter off, and too large for tin(II)."}, "notes": ["The parameters are for atoms at rest. Velocities are for the γ ray of 23.87 keV. The splitting has the sign of eQVzz, for the excited level's tabulated quadrupole moment Q of −132 mb (Stone, IAEA, INDC(NDS)-0833, 2021). A site's number counts its element's sites in the structure's order.", "The isomer shift is against CaSnO₃ or SnO₂, from the density at the nucleus by a straight line that is fitted to the measured shifts of 27 sites. How well it ranks similar crystals hasn't been tested.", "Spin–orbit coupling is left out, which can move the gradients at and beside Sn. In our tests it moved some heavy elements' by next to nothing, and Bi's in Bi₂Se₃ by over half."], "caution": "The crystal's structure or ground state is in some doubt; see the notes after the results.", "values": {"sites": {"Sn1": {"isomer_shift_mm_per_s": 1.89, "quadrupole_splitting_mm_per_s": -2.34, "Vzz_1e21_V_per_m2": 27.6, "asymmetry": 0.36, "Vzz_axis": "along b (towards a neighbouring Sn)"}, "Sn2": {"isomer_shift_mm_per_s": 1.83, "quadrupole_splitting_mm_per_s": -0.55, "Vzz_1e21_V_per_m2": 6.47, "asymmetry": 0.34, "Vzz_axis": "along c"}}, "mean_isomer_shift_mm_per_s": 1.86}, "structure": {"cell": {"a": 5.211, "b": 8.359, "c": 17.514}, "sites": [["Sr", "2a", 0, 0, 0], ["Sr", "4j", 0.5, 0, 0.3931], ["Ca", "8l", 0, 0.2907, 0.3261], ["Sn", "4h", 0, 0.1827, 0.5], ["Sn", "4i", 0, 0, 0.2103]], "relaxed_in": "r²SCAN", "starting_structure": "a calculated one from the Alexandria database"}, "ground_state": {"method": "r²SCAN", "program": "dft", "energy_above_hull_meV_per_atom": 64, "magnetic_order": "none"}, "notes_on_the_results": {"notes": ["By Löwdin's projections, Sn1's valence shell holds 1.38 s and 3.31 p electrons, of which the p orbital along the axis of Vzz holds 0.83 electrons, and the two across it 1.24 each on average; Sn2's valence shell holds 1.41 s and 3.69 p electrons, of which the p orbital along the axis of Vzz holds 1.20 electrons, and the two across it 1.25 each on average. These counts move charge from anions to cations, so they compare only between sites with like neighbours, and to about 0.03 electron. In our tests such counts followed large changes of a gradient, but not always those of about 10%. In a few test crystals an s electron was worth about +3.6 mm/s of shift, and a p electron −0.4.", "The remaining notes are on the crystal's structure and ground state.", "In r²SCAN, a gap as narrow as this crystal's is often half the real one, or less."]}, "run_times": {"this_property": ["r²SCAN single point with electric field gradients (11 atoms, 120 k-points): 26 s on 4 vCPUs (Intel Xeon).", "r²SCAN single point (11 atoms, 120 k-points): 55 s on 4 vCPUs (Intel Xeon).", "Together these used 5.4 vCPU-minutes."]}}